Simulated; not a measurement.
{"formula": "Cu5Si2S7", "space_group": "Cc", "property": "optical response and colour of a metal", "method": {"name": "r²SCAN", "program": "dft", "known_error": "In our tests on 21 metals, its reflectance near 633 nm missed the measured one by 4 percentage points in the median, but by 19 to 28 in copper, TiN and AuAl₂, and in an earlier test by 38 in VN."}, "notes": ["The spectrum is that of independent particles, without local fields or spin–orbit coupling. The free electrons' damping isn't calculated, but taken as 0.1 eV. The transitions between bands are smeared by 0.1 eV, and their lifetimes, which would smooth peaks and dips, are left out.", "A reflectance is a flat surface's at normal incidence, and the colour is that of its mirror reflection in daylight. They and ε are means over polarisations. The film is free-standing and has that mean ε, and the sunlight is AM1.5G. The sphere is far smaller than the wavelength, and a value for a range is a mean over photon energy.", "r²SCAN puts the filled d bands of Cu too high, so any transitions from them begin too low, in a true metal by some tenths of an eV.", "The lowest plasmon is taken as the first energy at which ε₁ rises through zero with an ε₂ under 2, or under 5 if that zero is sharp. The strongest peak of energy loss can lie far higher. Over 8 eV ε₁ often grazes zero, so the plasmon can be many eV wide, and another zero could have counted. Its energy hasn't been tested against measurement.", "The remaining notes are on the crystal's structure and ground state.", "A real form can lie above another if it is made at high pressure or temperature. DFT can also misrank two forms, as r²SCAN puts rutile above anatase, and hcp Co above bcc."], "caution": "The crystal's structure or ground state is in some doubt; see the notes after the results.", "structure": {"cell": {"a": 16.249, "b": 6.304, "c": 9.544, "beta": 92.19}, "sites": [["Cu", "4a", 0, 0.1464, 0], ["Cu", "4a", 0.0682, 0.3261, 0.3533], ["Cu", "4a", 0.2147, 0.3355, 0.0727], ["Cu", "4a", 0.2846, 0.1762, 0.4361], ["Cu", "4a", 0.4292, 0.1718, 0.1474], ["Si", "4a", 0.1395, 0.1713, 0.7077], ["Si", "4a", 0.3554, 0.3356, 0.7755], ["S", "4a", 0.0391, 0.3266, 0.802], ["S", "4a", 0.1076, 0.1491, 0.1593], ["S", "4a", 0.171, 0.3302, 0.5215], ["S", "4a", 0.2475, 0.1695, 0.8631], ["S", "4a", 0.3195, 0.3443, 0.2348], ["S", "4a", 0.3915, 0.1692, 0.5934], ["S", "4a", 0.4516, 0.3204, 0.9339]], "relaxed_in": "r²SCAN", "starting_structure": "a measured one from the Crystallography Open Database"}, "values": {"unscreened_plasma_energy_of_free_electrons_eV": 1.3, "least_unscreened_plasma_energy_over_polarisations_eV": 1.06, "polarisation_of_plasmon_and_onset": "in the direction in which the crystal conducts best", "lowest_plasmon_eV": 19.25, "interband_onset_eV": null, "reflectance_percent": {"450 nm": 27, "550 nm": 20, "633 nm": 20, "650 nm": 19}, "permittivity_at_633_nm": {"ε1": 6.8, "ε2": 0.64}, "interband_ε2": {"0.5 eV": 14, "0.75 eV": 3.8, "1 eV": 1.8, "1.25 eV": 0.93, "1.5 eV": 0.54, "2 eV": 0.74, "3 eV": 2.5, "5 eV": 7.6}, "colour_CIELAB": {"L*": 53, "a*": 3, "b*": -10, "C*": 10}, "sunlight_absorbed_by_an_opaque_piece_percent": 78, "daylight_through_a_10_nm_film_percent": 85, "width_of_hyperbolic_range_eV": 0.0, "absorption_of_a_small_sphere_in_water_um2_per_um3": {"400 to 700 nm": 1.6, "700 to 1350 nm": 3.5}, "mean_interband_ε2_from_800_to_2500_nm": 3.0}, "ground_state": {"method": "r²SCAN", "program": "dft", "energy_above_hull_meV_per_atom": 8, "magnetic_order": "none"}, "notes_on_the_results": {"notes": ["The DFT code found the electrons' ground state again for the spectrum, with its own PAW datasets, at the structure that an earlier build had relaxed. The spectrum's ε₁ includes, at each photon energy, the part from the empty bands above those that are summed, and from the atoms' cores where their datasets allow that.", "The free electrons' plasma energy is 1.30 eV (1.5 nearly perpendicular to the ab plane, 1.3 along b and 1.1 at 7° from a). The plasmon is given for light polarised in the direction in which the crystal conducts best. That polarisation's ε₁ first rises through zero at 0.87 eV, but with an ε₂ of 2.7 that is too damped to count as a plasmon. With such a loss a zero counts only if its width is under a fifth of its energy, and this one's width is 0.37 eV. The lowest zero that is sharp, or has little loss, is the plasmon at 19.25 eV.", "Up to 8 eV, the mean ε₂ of the transitions between bands has local peaks of 0.87 at 2.1 eV and 9.2 at 4.4 eV. For light polarised in the direction in which the crystal conducts best, the ε₂ of the transitions between bands is already over 1 at 0.3 eV, the lowest energy that is looked at, so no onset is given. But it falls under 1 higher up. Counting only energies below 5 eV, it stays there longest from 1.22 eV, and that stretch ends at 2.75 eV. A clear window, in which it stays under 1 just above the plasmon, is looked for only where the plasmon lies under 5 eV.", "At 633 nm, depending on the polarisation, the reflectance runs from 19 to 21%, a contrast of 3 points by the unrounded values.", "Between 0.5 and 5 eV, a small sphere of it in water absorbs with its most prominent peak at 0.82 eV, where its cross-section for each volume is 21 μm² per μm³ and ε is −3.2 + 2.8i for the polarisation that absorbs most. By 5 eV that cross-section has risen further, to 41. The sphere's plasmon needs ε₁ near −3.5 and a small ε₂.", "From 0.86 eV to 0.97 eV, ε₁ is negative for one polarisation and positive for another. But to count as hyperbolic it has to be larger in size than ε₂ in both, and no such range is 0.05 eV wide. Within that stretch it comes nearest at 0.91 eV, where ε is −0.91 + 1.9i along b and 0.86 + 1.7i at 40° from c.", "The remaining notes are on the crystal's structure and ground state.", "The crystal lies 8 meV per atom above another structure of this formula, one built by analogy with a form of Cu₅Sn₂S₇, in space group C2.", "The ground state's Fermi level lies about 0.2 eV below a gap of about 2.1 eV, with 2 holes between them for every 28 atoms."]}, "run_times": {"this_property": ["r²SCAN single point with independent-particle optics (28 atoms, 120 k-points, 144 empty bands, k·p interpolation between 60 of the k-points): 3.0 min on 16 vCPUs (Intel Xeon)."]}}